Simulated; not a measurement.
{"formula": "TeO2", "space_group": "C2/c", "property": "pair of antisites", "of": {"defect": "O and Te on each other's sites", "charge": 0}, "method": {"name": "r²SCAN+rVV10 supercell, relaxed in a fixed cell", "program": "dft", "known_error": "It wasn't checked against measurement; in our tests larger cells changed it by up to 0.52 eV, and may change it by more where the two atoms aren't neighbours or leave their sites."}, "notes": ["Two nearby atoms of unlike elements, from among O and Te, were exchanged in a supercell of 72 atoms that repeats every 10.1 Å, and all atoms were relaxed in the fixed cell.", "Only the neutral defect was calculated, though in a crystal with a gap a charged one may cost less.", "The values leave out spin–orbit coupling.", "The remaining notes are on the crystal's structure and ground state.", "The gap in r²SCAN+rVV10 is typically 20 to 30% too narrow, by our tests."], "values": {"energy_to_exchange_two_nearby_atoms_eV": 5.75}, "structure": {"cell": {"a": 7.236, "b": 4.925, "c": 5.256, "beta": 101}, "sites": [["Te", "4e", 0, 0.1785, 0.25], ["O", "8f", 0.1559, 0.0791, 0.6155]], "relaxed_in": "r²SCAN+rVV10", "starting_structure": "a calculated one from the Alexandria database"}, "ground_state": {"method": "r²SCAN+rVV10", "program": "dft", "energy_above_hull_meV_per_atom": 11, "magnetic_order": "none"}, "notes_on_the_results": {"notes": ["The cheapest pair that stays exchanged is O–Te (2.09 Å), whose exchange takes 5.75 eV.", "The mean distance to the atoms that were nearest to each site goes from 2.01 to 2.61 Å with Te on O's site (1 O and 1 Te, which end at 1.91 to 3.32 Å) and from 2.01 to 2.14 Å with O on Te's site (1 Te and 3 O, which end at 1.46 to 2.68 Å). Those atoms are each site's nearest before the swap, and needn't be so afterwards. The distances that shorten by 0.4 Å or more, to under 3.6 Å, are 1 O–Te from 2.47 to 2.06 Å, 1 O–Te from 2.73 to 2.07 Å, 1 O–Te from 2.73 to 2.19 Å, 1 O–O from 1.92 to 1.46 Å, 1 Te–Te from 4.12 to 3.45 Å, 1 Te–Te from 4.38 to 3.59 Å and 11 more, which may include new bonds. In all, 1 Te and 2 O move by 0.7 to 1.1 Å.", "The crystal's gap in r²SCAN+rVV10 is 3.02 eV, and the swap leaves 2.0 electrons in it, about 0.3 eV above the valence band, and 2.0 electrons in it, about 0.9 eV above the valence band.", "A learned potential (PET-OMat) gave DFT its first guess, and found no other low minimum by pushing the atoms around this pair, leaving aside any in which it goes back. O–Te (1.92 Å) doesn't count, since on relaxing one of the two atoms goes back to its own site. The relaxation kept any symmetry that the pair has, which may be all that stops its atoms from going back.", "The remaining notes are on the crystal's structure and ground state.", "The crystal lies 11 meV per atom above another structure of this formula, a measured one (COD 1530871) in space group P4_32_12, whose strongest bonds, judged by their lengths, form a three-dimensional network."]}, "run_times": {"this_property": ["The learned potential PET-OMat, relaxations of a supercell with an antisite pair (72 atoms, 2 defect positions): 2.6 min on 16 vCPUs (AMD EPYC).", "r²SCAN+rVV10 relaxation in a fixed cell, 3 runs (72 atoms, 9 k-points): from 45 s (7 steps) to 1.8 min (18 steps) on 16 vCPUs (AMD EPYC), summing to 3.7 min.", "r²SCAN+rVV10 single point, 5 runs (72 atoms): from 37 s to 44 s (both of those: 9 k-points, spin-polarised) on 16 vCPUs (AMD EPYC), summing to 3.3 min.", "r²SCAN+rVV10 single point, 2 runs (6 atoms): 6 s (108 k-points) and 8 s (216 k-points) on 4 vCPUs (AMD EPYC).", "Together these used 2.6 vCPU-hours.", "Its runs, timed or not, include those on the perfect crystal."]}}